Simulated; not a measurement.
{"material": "amorphous SiO₂/largely crystalline HfO₂ with an oxide layer of Pm, at 3.6×10¹⁴ cations/cm²", "family": "thinner and thicker dipole layers between amorphous silica and largely crystalline hafnia", "design": {"dopant": "Pm", "codopant": null, "share": 50, "cations": 4}, "added_cations_1e14_per_cm2": {"Pm": 3.63}, "method": "Learned potentials made this structure. NEP89 quenched the two films, and PET-MAD relaxed them, and then, with every mass set to 25 u, melted the middle of the stack at 5000 K, held it at 3200 K for 4.5 ps, cooled it to 1400 K in 9 ps and then to 100 K, and relaxed it. r²SCAN in our DFT code at 500 eV (PAW, Γ point, dipole correction) then relaxed it for up to 12 steps, towards 0.12 eV/Å. Atoms tagged 0 stayed where the potentials put them, and those tagged 2 moved as one body. The undoped stacks' and crystalline oxides' values were calculated beforehand in our DFT code, with the same PAW files. A threshold shift is the vacuum step of a blank, which is the same stack with a layer of HfO₂, less this stack's. The learned potential is poor for open 4f shells, so it melted La in place of Pm, and only the DFT relaxation tells the two apart. There Pm is trivalent, with its 4f electrons held in the core, so their levels are left out of the gap. The blank's layer has as many cations as this one. What HSE06 adds to the blank is taken from a blank with eight. No cell was tested for whether bonds still join the silica to the hafnia.", "check_against_measurements": "At this dose the method failed its check. With La, Al and Y, mean shifts from the blank were 0.165 V off, where predicting no shift gives 0.166, though the three came out in the measured order. From the stack with no layer, which wasn't the check's zero, they were 0.05 V off. The measured values were interpolated or scaled from other doses, and the other elements and quantities are unchecked at this one. No measured shift was compared for Pm.", "limits": "There is no silicon channel, gate metal or fixed charge, and the layer was put at the interface by hand. The potentials have no explicit long-range electrostatics. PET-MAD's energies favour large dipoles more than r²SCAN's do, so it probably exaggerates differences between layers. The slab's free faces can set its gap. The melt's height is fixed by an assumed volume for each oxide, which the added thickness mostly repeats.", "note": "This is one small glass. Its step scatters from glass to glass by 0.6 to 1.2 V, depending on the layer, so only the mean of many is a prediction. A state's shares are as our DFT code divides it among the atoms, and another division would give other shares.", "caution": "Some of these results are doubtful; see the notes after them.", "zero_of_the_shifts": "The blank only adds HfO₂ to HfO₂, which should shift nothing, yet its vacuum step lies 0.21 ± 0.05 V from that of the stack with no layer, for an unknown cause. So the zero of these shifts is unsure by about that much, and those from the blank were mostly more negative than the measured ones.", "threshold_shift_of_all_cells_V": {"mean": -0.421, "standard_error": 0.082, "cells": 128, "mean_from_the_stack_with_no_layer": -0.207}, "r2SCAN": {"vacuum_step_hafnia_less_silica_eV": -1.219, "slab_gap_eV": 4.299, "highest_filled_state_shares": {"O": 0.95, "Si": 0.0, "Hf": 0.05, "Pm": 0.0}, "lowest_empty_state_shares": {"O": 0.36, "Si": 0.01, "Hf": 0.62, "Pm": 0.01}, "threshold_shift_V": -0.123, "largest_force_left_eV_per_angstrom": 0.105, "dopants": {"Pm": {"effective_coordination_number": 5.72, "oxygen_bond_angstrom": 2.346, "share_of_its_oxygens_on_Si": 0.65, "share_of_its_oxygens_on_Hf": 0.55}}, "Si_O_Si_bridges": 41, "oxygens_on_one_Si": 14, "O_O_bonds": 0}, "structure_from_the_learned_potentials": {"cell_angstrom": [10.5, 10.5, 28.0], "elements": "O O O O O Si Si O Si Si Si O Si Si O O O Si O Si Si O O Si Si Si O O O O O Si O O O O O O O O Si O O O Si O O O O O O O O Si O O O Si Si O Si Si Si O Si O Si O O O O O Hf O O O Hf O Hf O O O O O O O Hf O O O Hf Hf O O O O Hf O O O O O O Hf Hf O Hf O Hf O O Hf O O Hf Hf O O Hf O Hf O Hf O Hf O Hf O O Hf O Hf O O Hf O O O O O O O Hf Hf O O Pm Pm O O O Pm Pm O", "tags": "1010110000001111001011010011000100110011101000010101110010110100101101102112222212121122122122212121111111122221112221122112111222121212212112111111111111", "positions_angstrom": [[10.17, 7.82, 11.342], [6.463, 9.793, 5.376], [4.604, 7.543, 11.376], [7.145, 3.904, 5.757], [0.704, 3.276, 14.63], [9.278, 0.802, 9.106], [5.062, 9.721, 6.214], [4.737, 3.018, 6.3], [2.286, 0.317, 6.294], [1.471, 7.931, 7.563], [6.609, 5.971, 8.65], [3.157, 4.156, 8.03], [8.32, 1.119, 14.255], [7.3, 8.624, 13.897], [1.2, 8.169, 9.157], [9.776, 1.377, 13.502], [5.326, 6.929, 8.275], [5.747, 4.28, 6.492], [1.107, 4.588, 12.463], [3.699, 2.698, 7.49], [0.355, 8.884, 10.333], [2.568, 2.826, 10.193], [3.79, 0.089, 5.658], [0.782, 1.74, 13.945], [8.681, 3.822, 6.325], [6.807, 9.943, 8.644], [9.745, 9.931, 9.811], [2.443, 6.767, 12.67], [4.597, 8.189, 6.105], [6.177, 4.528, 8.043], [0.676, 4.201, 8.669], [4.018, 2.033, 10.308], [8.748, 3.639, 7.945], [8.982, 10.395, 5.437], [3.862, 4.677, 12.787], [6.754, 6.444, 10.238], [1.889, 9.407, 7.006], [8.011, 6.479, 7.929], [9.796, 2.14, 9.846], [7.637, 0.769, 9.091], [2.173, 4.163, 9.333], [4.516, 2.015, 8.709], [3.525, 0.288, 16.687], [9.978, 0.842, 7.654], [9.97, 1.032, 6.038], [5.452, 10.163, 7.754], [8.366, 7.775, 5.614], [2.487, 5.348, 10.398], [2.732, 6.909, 7.311], [1.318, 9.77, 11.326], [0.962, 0.732, 5.43], [2.967, 9.535, 13.228], [3.59, 0.565, 10.934], [2.548, 5.279, 12.03], [9.45, 2.54, 5.678], [2.49, 1.681, 7.168], [0.822, 6.005, 14.758], [7.912, 9.303, 5.955], [6.049, 7.866, 10.896], [6.447, 9.082, 9.941], [9.066, 6.73, 6.669], [0.396, 4.719, 13.91], [4.341, 6.862, 6.966], [4.889, 5.607, 6.06], [2.557, 0.069, 12.075], [9.337, 5.275, 5.987], [9.729, 3.651, 9.223], [5.065, 2.625, 11.384], [0.046, 7.358, 6.999], [9.118, 4.62, 10.309], [6.892, 8.127, 12.32], [7.828, 9.237, 7.589], [9.554, 9.386, 21.084], [6.191, 7.917, 17.649], [8.562, 1.336, 15.894], [0.167, 0.636, 20.804], [6.886, 7.636, 22.174], [5.734, 2.386, 22.614], [4.295, 2.384, 21.094], [2.926, 9.378, 22.556], [8.637, 9.35, 18.605], [0.482, 5.886, 22.62], [9.294, 4.774, 13.727], [5.735, 5.889, 22.614], [1.745, 5.905, 18.284], [6.039, 5.785, 15.513], [6.887, 4.137, 22.18], [2.925, 5.881, 22.568], [7.22, 2.057, 13.585], [0.168, 4.134, 20.807], [9.552, 2.386, 21.086], [2.87, 7.623, 18.615], [2.889, 0.634, 20.609], [5.415, 4.134, 20.798], [2.926, 2.376, 22.573], [1.373, 3.221, 17.594], [9.553, 5.886, 21.082], [8.476, 6.864, 16.635], [0.483, 2.383, 22.624], [4.188, 4.27, 17.004], [4.06, 2.493, 18.85], [3.806, 7.528, 16.722], [4.111, 5.921, 19.035], [1.525, 10.208, 16.849], [8.134, 4.188, 18.442], [6.276, 0.383, 17.338], [7.894, 7.444, 18.496], [5.416, 7.632, 20.788], [4.298, 5.882, 21.093], [2.892, 7.622, 20.608], [8.174, 2.39, 22.552], [5.608, 3.287, 13.245], [4.995, 2.632, 15.036], [4.182, 9.184, 18.849], [1.635, 7.631, 22.193], [1.633, 4.131, 22.2], [8.142, 4.136, 20.595], [9.32, 5.918, 18.953], [5.213, 6.031, 17.276], [8.142, 0.64, 20.594], [6.883, 0.637, 22.177], [9.066, 4.226, 16.535], [10.377, 2.51, 16.669], [8.174, 9.387, 22.544], [2.85, 4.146, 18.518], [6.742, 5.629, 18.524], [8.241, 0.712, 18.01], [2.89, 4.124, 20.616], [0.484, 9.384, 22.621], [4.299, 9.382, 21.086], [1.291, 8.701, 18.183], [1.635, 0.632, 22.195], [9.212, 2.446, 18.729], [0.17, 7.637, 20.799], [5.018, 2.249, 17.014], [5.735, 9.386, 22.607], [8.174, 5.89, 22.546], [10.382, 0.65, 17.574], [8.145, 7.634, 20.592], [6.769, 2.893, 17.727], [5.965, 8.685, 14.815], [5.413, 0.636, 20.792], [7.95, 5.576, 15.113], [4.984, 9.379, 16.962], [8.335, 7.356, 14.12], [6.716, 4.98, 13.264], [8.604, 6.043, 11.803], [0.939, 8.28, 13.423], [0.921, 8.818, 15.621], [1.858, 1.4, 12.815], [1.045, 1.119, 15.409], [4.593, 6.966, 13.583], [0.268, 6.805, 16.884], [8.108, 10.012, 13.948]]}, "structure_after_r2SCAN": {"cell_angstrom": [10.5, 10.5, 28.0], "elements": "O O O O O Si Si O Si Si Si O Si Si O O O Si O Si Si O O Si Si Si O O O O O Si O O O O O O O O Si O O O Si O O O O O O O O Si O O O Si Si O Si Si Si O Si O Si O O O O O Hf O O O Hf O Hf O O O O O O O Hf O O O Hf Hf O O O O Hf O O O O O O Hf Hf O Hf O Hf O O Hf O O Hf Hf O O Hf O Hf O Hf O Hf O Hf O O Hf O Hf O O Hf O O O O O O O Hf Hf O O Pm Pm O O O Pm Pm O", "tags": "1010110000001111001011010011000100110011101000010101110010110100101101102112222212121122122122212121111111122221112221122112111222121212212112111111111111", "positions_angstrom": [[10.176, 7.78, 11.358], [6.463, 9.793, 5.376], [4.529, 7.473, 11.268], [7.145, 3.904, 5.757], [0.544, 3.194, 14.479], [9.277, 0.812, 9.111], [5.062, 9.721, 6.214], [4.737, 3.018, 6.3], [2.286, 0.317, 6.294], [1.471, 7.931, 7.563], [6.609, 5.971, 8.65], [3.157, 4.156, 8.03], [8.314, 1.05, 14.047], [7.257, 8.543, 13.761], [1.182, 8.166, 9.155], [9.8, 1.178, 13.322], [5.326, 6.929, 8.275], [5.747, 4.28, 6.492], [1.174, 4.493, 12.394], [3.699, 2.698, 7.49], [0.326, 8.862, 10.334], [2.564, 2.812, 10.181], [3.79, 0.089, 5.658], [0.756, 1.666, 13.802], [8.681, 3.822, 6.325], [6.807, 9.943, 8.644], [9.734, 9.928, 9.815], [2.589, 6.609, 12.778], [4.597, 8.189, 6.105], [6.177, 4.528, 8.043], [0.676, 4.201, 8.669], [3.989, 1.976, 10.273], [8.748, 3.639, 7.945], [8.982, 10.395, 5.437], [3.936, 4.537, 12.682], [6.742, 6.425, 10.217], [1.889, 9.407, 7.006], [8.011, 6.479, 7.929], [9.788, 2.154, 9.846], [7.636, 0.765, 9.095], [2.17, 4.154, 9.326], [4.516, 2.015, 8.709], [3.502, 0.176, 16.466], [9.978, 0.842, 7.654], [9.97, 1.032, 6.038], [5.452, 10.163, 7.754], [8.366, 7.775, 5.614], [2.519, 5.342, 10.381], [2.732, 6.909, 7.311], [1.3, 9.706, 11.342], [0.962, 0.732, 5.43], [2.958, 9.537, 13.197], [3.547, 0.497, 10.843], [2.607, 5.187, 12.005], [9.45, 2.54, 5.678], [2.49, 1.681, 7.168], [0.642, 5.95, 14.618], [7.912, 9.303, 5.955], [5.965, 7.832, 10.806], [6.426, 9.066, 9.916], [9.066, 6.73, 6.669], [0.314, 4.649, 13.747], [4.341, 6.862, 6.966], [4.889, 5.607, 6.06], [2.549, 0.043, 12.03], [9.337, 5.275, 5.987], [9.72, 3.675, 9.234], [5.088, 2.502, 11.316], [0.046, 7.358, 6.999], [9.132, 4.674, 10.296], [6.815, 8.033, 12.221], [7.828, 9.237, 7.589], [9.441, 9.204, 20.785], [6.06, 7.718, 17.418], [8.516, 1.244, 15.673], [0.053, 0.454, 20.506], [6.772, 7.454, 21.876], [5.621, 2.204, 22.316], [4.181, 2.202, 20.796], [2.813, 9.196, 22.258], [8.538, 9.166, 18.365], [0.368, 5.704, 22.322], [9.237, 4.726, 13.435], [5.621, 5.707, 22.316], [1.677, 5.732, 17.845], [6.032, 5.538, 15.289], [6.773, 3.955, 21.882], [2.811, 5.699, 22.27], [7.33, 2.094, 13.354], [0.054, 3.952, 20.509], [9.438, 2.204, 20.788], [2.796, 7.436, 18.31], [2.776, 0.452, 20.311], [5.301, 3.952, 20.5], [2.812, 2.194, 22.274], [1.31, 2.947, 17.419], [9.439, 5.704, 20.784], [8.423, 6.771, 16.395], [0.369, 2.201, 22.325], [4.13, 4.047, 16.738], [3.976, 2.316, 18.594], [3.742, 7.334, 16.388], [4.007, 5.743, 18.745], [1.452, 10.108, 16.664], [8.016, 3.998, 18.182], [6.237, 0.134, 17.011], [7.767, 7.274, 18.232], [5.302, 7.45, 20.49], [4.184, 5.7, 20.795], [2.778, 7.44, 20.31], [8.06, 2.208, 22.254], [5.66, 3.224, 13.098], [5.064, 2.463, 14.833], [4.076, 8.992, 18.541], [1.521, 7.449, 21.895], [1.519, 3.949, 21.901], [8.029, 3.954, 20.297], [9.221, 5.748, 18.661], [5.104, 5.831, 16.99], [8.028, 0.458, 20.296], [6.77, 0.455, 21.879], [8.924, 4.084, 16.278], [10.262, 2.367, 16.493], [8.06, 9.205, 22.246], [2.761, 3.968, 18.221], [6.632, 5.424, 18.224], [8.133, 0.552, 17.805], [2.776, 3.942, 20.317], [0.37, 9.202, 22.323], [4.186, 9.2, 20.788], [1.216, 8.544, 17.942], [1.521, 0.45, 21.897], [9.18, 2.304, 18.473], [0.057, 7.455, 20.501], [4.948, 1.99, 16.791], [5.621, 9.204, 22.309], [8.061, 5.708, 22.248], [10.26, 0.454, 17.339], [8.031, 7.452, 20.294], [6.721, 2.544, 17.621], [5.906, 8.5, 14.666], [5.299, 0.454, 20.494], [7.956, 5.467, 14.909], [4.911, 9.178, 16.633], [8.322, 7.31, 13.952], [6.681, 5.034, 12.999], [8.53, 6.129, 11.723], [1.115, 8.158, 13.288], [0.821, 8.753, 15.411], [1.88, 1.412, 12.7], [1.042, 1.056, 15.26], [4.789, 6.694, 13.405], [0.162, 6.825, 16.669], [7.936, 9.982, 13.761]]}, "notes_on_the_results": {"known_limit": "Where our DFT code holds a lanthanide's 4f shell in the core, it uses pslibrary's PAW files with an added f projector. That projector was set by agreement with VASP, so a repeat in VASP isn't wholly independent. "}, "run_times": ["melt and quench of 2 cells with the learned potential PET-MAD, 64 runs (154 atoms): 2,827 to 5,290 s each on 4 vCPUs (AMD EPYC).", "r²SCAN relaxation in our DFT code, 128 runs (154 atoms): 116 to 854 s each on 16 vCPUs (AMD EPYC, Intel Xeon).", "HSE06 single point in our DFT code, 4 runs (154 atoms): 492 to 603 s each on 16 vCPUs (AMD EPYC)."]}